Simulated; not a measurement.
{"formula": "ZrSe2", "space_group": "P-3m1", "property": "point defect", "of": {"defect": "Al on Zr's site"}, "method": {"name": "DD-RSH-CAM supercell at one k-point, with the atoms held where r²SCAN+rVV10 left them after a search in PBEsol, and corrected for its size", "program": "VASP 6.6.1, with our DFT code for the band gap and the permittivities, and pydefect 0.10.1 for the correction", "known_error": "Four deep acceptors' levels were 0.4 to 1.2 eV deeper than measured."}, "notes": ["Charges from +1 to −1 were calculated, in a supercell of 54 atoms whose images lie 11.4 Å apart. There, at one mean-value k-point, away from Γ, VASP relaxed six defect structures with PBEsol, and then, with r²SCAN+rVV10, the best at each charge that the defect held. A relaxation stops, often at its first step in the second functional, once it is predicted to gain under 4 meV more in the first or 8 meV in the second, and that gain is counted. One that runs out of steps may have up to 50 meV left. The size correction (after Kumagai and Oba) uses a static permittivity of 7 to 58 by axis.", "Only the nearest neighbours are listed, so longer bonds may be left out.", "A shallow level's depth isn't the hybrid's own, since the model takes its mass and permittivity from the study in r²SCAN."], "caution": "Some of these results are doubtful; see the notes after them.", "structure": {"cell": {"a": 3.788, "c": 6.183}, "sites": [["Zr", "1a", 0, 0, 0], ["Se", "2d", "1/3", "2/3", 0.2537]], "relaxed_in": "r²SCAN+rVV10", "starting_structure": "a calculated one from the Materials Project"}, "values": {"host_band_gap_eV": 0.99, "stable_charges": [0, -1], "transition_levels": [{"charges": "0/-1", "above_valence_band_eV": 0.0, "below_conduction_band_eV": 0.99, "kind": "shallow acceptor"}]}, "ground_state": {"method": "r²SCAN+rVV10", "program": "our DFT code", "energy_above_hull_meV_per_atom": 0, "magnetic_order": "none"}, "notes_on_the_results": {"notes": ["VASP then ran DD-RSH-CAM on two of the defect's structures and on the perfect cell, with the atoms held. Those are the states that were stable in r²SCAN or might become so, and the hybrid hasn't tested any other charge. The valence-band top is the perfect cell's highest level, moved by r²SCAN's step from its k-point to the true top, and the gap of 1.0 eV is DD-RSH-CAM's by our DFT code. DD-RSH-CAM's share of exact exchange falls from 100% at short range to 9% at long range, which is the inverse of the crystal's electronic permittivity, and is half way between at 0.4 Å. Where a band edge is made of d levels whose shell isn't full, DD-RSH-CAM's gap can be far too wide: by 1 to 3 eV in the monoxides from MnO to NiO (Liu et al., 2020, J. Phys.: Condens. Matter 32, 015502). In our tests it is 0.7 eV too wide in TiO₂, whose shell is empty, and in LiCoO₂, whose cobalt has no moment, it is 6.5 eV where HSE06 gives 4.2.", "As the Fermi level rises through the gap, the defect's charge goes from 0 to −1. (0/−1) is shallow: no deeper state of its hole was found, and a hydrogen-like model with a calculated band mass of 0.46 free-electron masses binds it by under 0.01 eV. No positive state was found to be stable in the gap.", "Counting from the valence-band top, the study from r²SCAN+rVV10's energies, in HSE06's gap of 1.0 eV, has (0/−1) shallow, under 0.01 eV from the valence-band top by a hydrogen-like model.", "At a charge of −1, it has 6 Se at 2.59 Å, where Zr had 6 Se at 2.69 Å.", "In DD-RSH-CAM some of the charge is in a band at a charge of 0, so that state is left out.", "These further numbers aren't settled. A state at a charge of 0 isn't counted, since some of the charge is in a band. If it is counted, then by DD-RSH-CAM's own states, at 0 and −1, (0/−1) lies 0.02 eV above the valence-band top. The energy of so spread a hole depends on the cell. At its one k-point, the perfect crystal's highest filled level lies 0.25 eV below the valence-band top, and the hole gains up to 0.16 eV by exchange with itself.", "The remaining notes are on the crystal's structure and ground state.", "At its size, the gap in r²SCAN+rVV10 is typically 20 to 40% too narrow, by our tests, and can be under half the real one."]}, "run_times": {"this_property": ["Our DFT code, r²SCAN DFPT permittivity and Born charges with their ground state (3 atoms, 320 k-points, 1,352-point k-mesh for the density and further k-points of its own for the field's response): 72 s on 4 vCPUs (Intel Xeon).", "Our DFT code, RPA@r²SCAN dielectric matrix at one q-point with its ground state (3 atoms, 9 k-points, 690 empty bands, 150 eV screening cutoff): 5 s on 4 vCPUs (Intel Xeon).", "Our DFT code, DD-RSH-CAM single point (3 atoms, 240 k-points): 16 s on 16 vCPUs (AMD EPYC).", "Our DFT code, DD-RSH-CAM's screened stand-in single point with band energies (3 atoms, 240 k-points, bands at 3 k-points): 32 s on 16 vCPUs (AMD EPYC).", "Our DFT code, r²SCAN single point, 2 runs (3 atoms): 5 s (144 k-points) and 7 s (576 k-points) on 4 vCPUs (Intel Xeon).", "Our DFT code, r²SCAN single point with band energies, 4 runs (3 atoms): from 4 s (320 k-points, bands at 12 k-points) to 9 s (320 k-points, bands at 33 k-points) on 4 vCPUs, summing to 25 s.", "Our DFT code, HSE06 single point with band energies (3 atoms, 240 k-points, bands at 3 k-points): 26 s on 16 vCPUs (AMD EPYC).", "Our DFT code, r²SCAN DFPT Γ-point phonons, permittivity and Born charges with their ground state (3 atoms, 320 k-points, 1,352-point k-mesh for the density and further k-points of its own for the field's response): 45 s on 4 vCPUs (AMD EPYC).", "pydefect, finite-size charge corrections, 9 runs: 2 to 3 s each on 4 vCPUs, summing to 25 s.", "Its runs, timed or not, include those on the perfect crystal, and the semilocal search for the defect's structures."]}}